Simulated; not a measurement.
{"formula": "Tl2HgSnBr4", "space_group": "C2/m", "property": "Mössbauer parameters", "of": {"nucleus": "119Sn"}, "method": {"name": "r²SCAN+rVV10", "program": "dft", "known_error": "In our tests its isomer shifts missed 27 measured ones by 0.12 mm/s on average, and its splittings were typically a quarter off, and too large for tin(II)."}, "notes": ["The parameters are for atoms at rest. Velocities are for the γ ray of 23.87 keV. The splitting has the sign of eQVzz, for the excited level's tabulated quadrupole moment Q of −132 mb (Stone, IAEA, INDC(NDS)-0833, 2021).", "The isomer shift is against CaSnO₃ or SnO₂, from the density at the nucleus by a straight line that is fitted to the measured shifts of 27 sites. How well it ranks similar crystals hasn't been tested.", "Spin–orbit coupling is left out, which can move the gradients at and beside Tl, Hg and Sn. In our tests it moved some heavy elements' by next to nothing, and Bi's in Bi₂Se₃ by over half.", "Where the asymmetry is near 1, the signs and Vzz's axis say little.", "The remaining notes are on the crystal's structure and ground state.", "Without spin–orbit coupling, the gap in r²SCAN+rVV10 of a halide of Tl or Pb is typically about 10% too narrow.", "With spin–orbit coupling a gap in r²SCAN+rVV10 is usually too narrow, so it needn't be nearer the real one than the gap without."], "values": {"sites": {"Sn": {"isomer_shift_mm_per_s": 4.22, "quadrupole_splitting_mm_per_s": 0.29, "Vzz_1e21_V_per_m2": 3.05, "asymmetry": 0.98}}}, "structure": {"cell": {"a": 13.155, "b": 4.492, "c": 9.346, "beta": 111.35}, "sites": [["Tl", "4i", 0.3128, 0, 0.8002], ["Hg", "2a", 0, 0, 0], ["Sn", "2d", 0, 0.5, 0.5], ["Br", "4i", 0.1266, 0, 0.4334], ["Br", "4i", 0.3525, 0, 0.176]], "relaxed_in": "r²SCAN+rVV10", "starting_structure": "a calculated one from the Alexandria database"}, "ground_state": {"method": "r²SCAN+rVV10", "program": "dft", "energy_above_hull_meV_per_atom": 43, "magnetic_order": "none"}, "notes_on_the_results": {"notes": ["At Sn the asymmetry is so near 1 that the quadrupole splitting and Vzz have no sign.", "By Löwdin's projections, Sn's valence shell holds 1.96 s and 1.44 p electrons, of which the p orbital along the axis of Vzz holds 0.50 electrons, and the two across it 0.47 each on average. These counts move charge from anions to cations, so they compare only between sites with like neighbours, and to about 0.03 electron. In our tests an imbalance of under 0.2 electron followed the gradient poorly. In a few test crystals an s electron was worth about +3.6 mm/s of shift, and a p electron −0.4."]}, "run_times": {"this_property": ["r²SCAN+rVV10 single point with electric field gradients (8 atoms, 144 k-points): 16 s on 4 vCPUs (Intel Xeon).", "r²SCAN+rVV10 single point (8 atoms, 144 k-points): 26 s on 4 vCPUs (Intel Xeon).", "Together these used 2.8 vCPU-minutes."]}}